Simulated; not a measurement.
{"defect": "a dangling bond on O, backed by one Si", "place": "3.4 Å into the amorphous SiO₂ from interface 2, Si(001) under SiO₂", "stack": "SiO₂ on Si(001) (model 4)", "series": ["the dangling bonds of one stack, in a stack of SiO₂ on Si(001) (model 4)"], "model": "The clean cell has 280 atoms and is 11.5 × 11.5 Å in the plane. It repeats 18 Å of Si and 16 Å of amorphous SiO₂, with no vacuum. In the plane the Si has r²SCAN's lattice constant (a = 5.444 Å). The film is one small, fully bonded network of about 2.2 g/cm³, which stands in for the glass. The channel's atoms with one, two and three bonds to O number 1, 5 and 6 at interface 1, and 3, 2 and 6 at interface 2. The cell is one of 48 networks that were annealed by switching bonds under a model of springs, with six H atoms on chosen sorts of site. The learned potential PET-MAD relaxed the lowest, and r²SCAN chose among eight for a low energy, a clean gap, a small field in the channel and a usual density. The cell was aged until 47 anneals and pushes with PET-MAD proposed nothing that r²SCAN put 0.01 eV lower. r²SCAN then relaxed its atoms and its period. A real interface has many local structures, and this is only one.", "method": "Plane-wave PAW DFT in our DFT code, with waves that fade out about a cutoff of 510 eV and end at 561, the one k-point (¼, ¼, ¼) and 0.01 eV of Gaussian smearing. The meta-GGA r²SCAN and the screened hybrid HSE06 each relaxed all the atoms, at a fixed lattice. The learned potential PET-MAD, which knows no charge, relaxed 21 starts near this site and proposed 6 forms. Rough neutral single points, and then the relaxed states' orbitals, suggested which charges could be stable with the Fermi level between about -1.6 and 2.7 eV on HSE06's scale below. No charge past ±4 was tried, nor past ±2 in a cell that differs from the clean one only by an O atom or an added H. r²SCAN relaxed the likeliest forms, and some that were built by rule, with the charge 0 or −1. For the bare neutral, HSE06 also had three starts with the O pushed 0.45 Å aside. HSE06 relaxed the lowest of them and further starts, with the charge +1, 0 or −1. Each charge's lowest state was then solved again, in every functional, with a free spin and a search for lower electronic states. A charge counts only if it stays at the defect. Its periodic images are removed by this study's own solution of Komsa and Pasquarello's model, with a Gaussian charge and a fitted dipole between layers of calculated permittivity, lined up at the far atoms. As a check, HSE06 relaxed each state again in a cell of twice the area, without that search. A layer's band edges are calculated apart, in the same functional on a k-mesh, and lined up by the potential at its inner atoms. They are the bulk material's, and lack a thin layer's confinement, though a monolayer's are those of the lone sheet. A crystal's have r²SCAN's shift from spin–orbit coupling, which nothing else has, and a glass's lie in the tails of its bands. No energy has vibrations or temperature.", "known_errors": "Against 10 measured levels of dangling bonds at Si and SiC under SiO₂, HSE06 was 0.58 eV off on average (28% of the gap). That failed our check, as it did no better between like cases than predicting no change. On Si its +1/0 levels were on average 0.31 eV too low (28%), and its 0/−1 levels 0.13 eV too high (12%). On SiC those of a C adatom over a second-layer C, which may not be the measured centre, were 2.01 eV too high (62%). Against 46 measured levels of main-group defects in bulk crystals, placed in the middle of such stacks' channels, HSE06 gave a value for 43, and was 0.13 eV off on average (7% of the gap). That missed our marks, but beat predicting no change between like cases. Against 24 measured levels of transition metals placed likewise, HSE06 was 0.18 eV off on average (13% of the gap). That passed our check. Against 9 measured levels in insulators, which are less surely assigned, HSE06 gave a value for 7, and was 0.54 eV off on average (8% of the insulator's calculated gap), mostly too low. That missed our marks, but beat predicting no change between like cases. Against 36 measured valence offsets at insulators, HSE06 was 0.73 eV off on average (36% of their size), mostly too low. That missed our marks, but beat predicting no change between like cases. HSE06's isotropic hyperfine couplings were a median of 22% from 9 measured ones. That missed our marks, but beat predicting no change between like cases. This stack's HSE06 barrier for holes from Si into amorphous SiO₂, as a mean over its interfaces, is 0.81 eV (18%) under the median of 4 laboratories' measurements. This stack's HSE06 barrier for electrons from the valence edge of Si into amorphous SiO₂, as a mean over its interfaces, is 0.43 eV (10%) under the median of 2 laboratories' measurements. A 4×4 k-mesh moved r²SCAN's formation energies of seven defects by up to 0.03 eV (about 1%) in a stack on Si that is 12 Å wide, and a Si vacancy's by 0.18 eV (about 5%) in one of 11 Å. The search for forms had one round unless the method says two, and it can miss a lower one, above all in a glass. After one round, a harder search put some charge over 0.1 eV lower in r²SCAN in 18 of 70 random defects, by 0.55 eV on average (19% of those formation energies) and up to 1.3. After two, a third round did so in 8 of 50 others, by 0.47 eV on average (23% of those formation energies) and up to 1.0. A state with fewer than two unpaired electrons had our DFT code's light search for lower electronic states, and its standard one lowered none of 180 such states. In 139 defects, VASP's r²SCAN levels on the same structures differed by 0.02 eV on average (0.8% of the first layer's HSE06 gap).", "notes": ["In a cell of twice the area, charge 0 didn't stay at the defect or gave no result, so it may be bound only by the small cell.", "It was made by taking an H atom off, so its formation energy counts from the passivated site.", "The defect may have further levels in its own layer's wider gap, since a charge whose orbital lies in the bands of Si can't be kept on it here.", "At a level outside the gap of Si, one of the two charges would in time give its carrier to those bands. It stays at the defect here, since this thin cell's gap is wider or its own atoms hold it."], "conventions": "Edges, levels and orbitals count from each functional's own valence edge of Si, where that layer comes nearest to the defect. A formation energy has the Fermi level there, and exchanges atoms with H₂ molecules. Atoms keep their numbers in the clean stack. The near atoms' places count from the defect's centre, with z across the layers. Each is at its periodic image nearest that, so a bond may cross the cell's edge. An IAO charge is an atom's charge in our DFT code's intrinsic atomic orbitals. A distortion includes any shift of whole layers against each other, which so small a cell can exaggerate.", "the_site_in_the_clean_stack_in_HSE06": {"atoms": [{"atom": "H130", "bonds_angstrom": ["O 0.958"], "iao_charge": 0.42}, {"atom": "O129", "bonds_angstrom": ["H 0.958", "Si 1.609"], "bond_angles_degrees": [120.0], "iao_charge": -0.84}]}, "band_edges_eV": {"HSE06": {"Si": {"valence": 0.0, "conduction": 1.13}, "amorphous SiO₂": {"valence": -3.86, "conduction": 3.61}}, "HISS": {"Si": {"valence": 0.0, "conduction": 1.41}, "amorphous SiO₂": {"valence": -4.37, "conduction": 4.17}}, "TASK": {"Si": {"valence": 0.0, "conduction": 1.0}, "amorphous SiO₂": {"valence": -3.68, "conduction": 4.81}}, "r²SCAN": {"Si": {"valence": 0.0, "conduction": 0.76}, "amorphous SiO₂": {"valence": -3.27, "conduction": 3.1}}, "G₀W₀ from HSE06, in the bulk crystal, on HSE06's scale, with no like correction to the defect's levels": {"known_error": "G₀W₀'s edges aren't shown to be better than the hybrids'. It has no vertex terms or vibrations, its gap of Si is 1.41 eV, or 26% over the 1.12 measured at room temperature, and a start from r²SCAN made seven crystals' gaps 6 to 15% narrower.", "Si": {"valence": -0.55, "conduction": 0.86}}}, "lowest held charges as the Fermi level rises through the gap of Si": {"HSE06": ["−1"], "HISS": ["−1"], "TASK": ["−1"], "r²SCAN": ["−1"]}, "charge_transition_levels": [{"charges": "0/−1", "eV": {"HSE06": -0.93, "HISS": -0.79, "TASK": -0.49}, "against Si": {"under the valence edge": ["HSE06", "HISS", "TASK"]}, "in_HSE06": {"both_charges_can_be_the_lowest": true, "note": "The two charges differ in their bonds, so the distortion and any relaxation energy include that rebonding, which may have a barrier.", "from the edges of Si, eV": {"over_valence": -0.93, "under_conduction": 2.06}, "from the edges of amorphous SiO₂, eV": {"over_valence": 2.93, "under_conduction": 4.55}, "at the fixed atoms of charge 0": {"vertical_level_eV": 0.66, "relaxation_energy_eV": 1.59}}}], "charge_states": [{"charge": "0", "formation_energy_eV": {"HSE06": 3.21, "HISS": 3.25}, "in_HSE06": {"net_spin_moment_mu_B": 1, "atoms": [{"atom": "O129", "bonds_angstrom": {"Si153": 1.648}, "iao_charge": -0.49, "iao_charge_in_the_clean_stack": -0.84}], "largest_move_of_a_host_atom_angstrom": {"within 5 Å": 0.13, "beyond": 0.05}, "hirshfeld_spins": {"O129": 0.86}, "hyperfine_couplings_MHz": [{"atom": "O129", "isotope": "O-17", "isotropic": -34.3, "principal_values": [-307.8, 101.5, 103.5]}, {"atom": "Si153", "isotope": "Si-29", "isotropic": 41.6, "principal_values": [39.7, 42.1, 43.2]}, {"atom": "O265", "isotope": "O-17", "isotropic": -4.1, "principal_values": [-22.6, 5.1, 5.1]}, {"atom": "O247", "isotope": "O-17", "isotropic": -3.6, "principal_values": [-8.2, -1.3, -1.3]}], "localised_orbitals": [{"eV": -0.33, "spin": "down", "filling": 0.0, "share_on_the_near_atoms": 0.98, "largest_shares": {"O129": 0.83}}], "included_correction_for_periodic_images_eV": 0.0, "near_atoms_angstrom": {"O129": [0.0, 0.0, 0.0], "Si153": [-0.97, -0.35, 1.29], "O265": [-0.54, -1.83, 1.71], "O244": [-2.51, -0.23, 0.86], "O178": [-0.71, 0.66, 2.53], "O247": [0.36, 2.07, -1.83], "O273": [-0.69, -2.38, -2.06], "O226": [-0.82, 3.13, 0.3], "O198": [-0.29, -0.11, -3.23], "O276": [0.83, -3.16, -0.04], "Si160": [0.46, 3.23, -0.69], "Si161": [-0.4, 1.49, -3.13], "O249": [2.71, 1.36, 1.76], "Si116": [0.37, -3.16, 1.51], "O211": [1.81, 3.19, 0.21], "Si174": [-1.12, -1.49, -3.31], "Si162": [-0.09, -3.64, -1.28]}}}, {"charge": "−1", "formation_energy_eV": {"HSE06": 2.28, "HISS": 2.46, "r²SCAN": 1.97}, "in_HSE06": {"net_spin_moment_mu_B": 0, "atoms": [{"atom": "O129", "bonds_angstrom": {"Si153": 1.573, "Si160": 1.806}, "bond_angles_degrees": [152.9], "iao_charge": -0.93, "iao_charge_in_the_clean_stack": -0.84}], "new_bonds_angstrom": {"O129–Si160": 1.81}, "largest_move_of_a_host_atom_angstrom": {"within 5 Å": 1.13, "beyond": 0.6}, "localised_orbitals": [{"eV": -2.69, "spin": "both", "filling": 1.0, "share_on_the_near_atoms": 0.61, "largest_shares": {"O129": 0.23, "O267": 0.21}}], "included_correction_for_periodic_images_eV": 0.1, "near_atoms_angstrom": {"O129": [0.03, 1.21, 0.21], "Si153": [-0.75, 0.24, 1.17], "O265": [-0.17, -1.28, 1.27], "O244": [-2.36, 0.07, 0.88], "O247": [0.34, 2.02, -2.0], "O178": [-0.66, 0.82, 2.7], "Si160": [0.35, 2.83, -0.53], "Si116": [0.42, -2.77, 1.35], "O276": [0.85, -3.15, -0.17], "O198": [-0.38, -0.22, -3.26], "O273": [-0.77, -2.56, -2.16], "Si161": [-0.46, 1.4, -3.21], "O211": [1.79, 3.11, 0.29], "O226": [-0.94, 3.47, 0.3], "O249": [2.81, 1.37, 1.84], "Si174": [-1.2, -1.6, -3.36], "Si162": [-0.13, -3.76, -1.31]}}, "change of HSE06's formation energy in a cell of twice the area, eV": -0.11, "higher_forms_without_the_electronic_search": {"r²SCAN": [{"eV_higher": 0.31, "net_spin_moment_mu_B": 0}]}}], "charges_tried_and_not_held": {"HSE06": {"+1": "a hole lay in the stack's own filled states, wholly or in part"}, "r²SCAN": {"0": "a hole lay in the stack's own filled states, wholly or in part"}}, "agreement_of_the_functionals": {"formation_energies_of_one_sign": "2 of 2"}, "run_times": ["r²SCAN relaxation in our DFT code, 7 runs (279 to 280 atoms): 58 to 270 s each on 16 vCPUs (AMD EPYC).", "search of the defect's forms with the learned potential PET-MAD (279 atoms): 348 s on 16 vCPUs (AMD EPYC).", "r²SCAN single point with a search for lower states in our DFT code, 2 runs (279 to 280 atoms): 129 to 130 s each on 16 vCPUs (AMD EPYC).", "r²SCAN rough single points on the proposed forms in our DFT code, 2 runs (279 atoms): 46 to 80 s each on 16 vCPUs (AMD EPYC).", "HSE06 relaxation in our DFT code, 2 runs (279 to 280 atoms): 286 to 356 s each on 16 vCPUs (AMD EPYC).", "HSE06 single point with a search for lower states in our DFT code, 3 runs (279 to 280 atoms): 40 to 103 s each on one H100.", "HSE06 relaxation in our DFT code, 3 runs (279 to 560 atoms): 31 to 145 s each on one H200.", "HSE06 single point with a search for lower states in our DFT code (279 atoms): 36 s on one H200.", "HSE06 relaxation in our DFT code, 6 runs (279 to 559 atoms): 34 to 424 s each on one H100.", "HISS single point with a search for lower states in our DFT code (279 atoms): 114 s on one H100.", "HISS single point with a search for lower states in our DFT code, 2 runs (279 to 280 atoms): 52 to 61 s each on one H200.", "TASK single point with a search for lower states in our DFT code (279 atoms): 24 s on one H100.", "TASK single point with a search for lower states in our DFT code, 2 runs (279 to 280 atoms): 126 to 146 s each on 16 vCPUs (AMD EPYC)."]}